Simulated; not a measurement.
{"formula": "CsRu(NH3)6(ClO4)2Cl2", "space_group": "R-3", "property": "band gap and magnetic moments under pressure", "method": {"name": "r²SCAN+rVV10, from cells of slightly less and more volume with the shape and atoms relaxed, at 0 K", "program": "dft", "known_error": "In our tests of r²SCAN on nine mostly stiff crystals without moments, the gap's dE/d ln V was on average 1.0 eV from the measured one and its dE/dP 7 meV per GPa, though a soft crystal's error per GPa can be many times that, and those tests say nothing of a magnet's slopes."}, "notes": ["Its molecules, chains or layers are only weakly bound to one another, so the modulus, and any slope per GPa, is rough.", "The remaining notes are on the crystal's structure and ground state.", "Without a U, the gap in r²SCAN+rVV10 of a compound with moments on an open d shell can be several times too narrow.", "r²SCAN+rVV10 can choose the wrong magnetic order, or give one to a crystal that really has none."], "caution": "Some of these results are doubtful; see the notes after them.", "structure": {"cell": {"a": 7.268, "c": 27.023}, "sites": [["Cs", "3a", 0, 0, 0], ["Ru", "3b", 0, 0, 0.5], ["O", "6c", 0, 0, 0.3655], ["O", "18f", 0.0687, 0.2125, 0.7062], ["N", "18f", 0.0614, 0.5757, 0.1227], ["H", "18f", 0.0332, 0.3307, 0.5507], ["H", "18f", 0.0725, 0.5371, 0.8598], ["H", "18f", 0.0666, 0.5149, 0.0891], ["Cl", "6c", 0, 0, 0.1295], ["Cl", "6c", 0, 0, 0.3118]], "relaxed_in": "r²SCAN+rVV10", "starting_structure": "a measured one from the Crystallography Open Database"}, "values": {"gap_slope_with_pressure_meV_per_GPa": -13.1, "gap_slope_with_log_volume_eV": 0.28, "least_direct_gap_slope_with_log_volume_eV": 0.28, "log_moment_slope_with_log_volume": null, "hydrostatic_bulk_modulus_GPa": 21.3}, "ground_state": {"method": "r²SCAN+rVV10", "program": "dft", "energy_above_hull_meV_per_atom": 403, "band_gap_eV": 0.95, "magnetic_order": "ferromagnetic", "kind_of_order_is_decided_in_this_method": false}, "notes_on_the_results": {"notes": ["With 2% less and more volume (steps of 0.02 in ln V), and the shape and atoms relaxed, in the same magnetic order, the pressure changes by +0.45 and −0.40 GPa, which is a bulk modulus of 21.3 GPa. Each 1% of volume changes a by 0.44% and c by 0.13%.", "The r²SCAN+rVV10 gap changes by −5 meV when squeezed and by +6 meV when stretched, so dE/d ln V is 0.28 eV and dE/dP is −13.1 meV per GPa.", "The gap stays direct, so the least direct gap has nearly the same slope.", "The moments are too weak for a slope, at 0.030 μB per atom. From the squeezed cell to the stretched one, the integral of the spin density's size is 0.030, 0.030 and 0.030 μB per atom.", "A slope of under 1 eV in the volume is within the method's error, so even its sign is unsure.", "The remaining notes are on the crystal's structure and ground state.", "The magnetic order is undecided, since the lowest states are too close to rank with confidence. The spins lie 7.3 Å or more apart and hardly couple, so they would be paramagnetic at all but the lowest temperatures.", "The ground state leaves out spin–orbit coupling, which is strong on Ru, and can change or remove the moments, and with them the order and any gap."]}, "run_times": {"this_property": ["r²SCAN+rVV10 relaxation in a fixed cell, 5 runs (38 atoms, 100 k-points, spin-polarised): from 25 s (1 step) to 61 s (8 steps) on 16 vCPUs (Intel Xeon), summing to 3.1 min.", "r²SCAN+rVV10 single point with band energies, 3 runs (38 atoms, 100 k-points, bands at 17 k-points, spin-polarised): 15 to 19 s each on 16 vCPUs (Intel Xeon), summing to 53 s.", "Together these used 64 vCPU-minutes."]}}